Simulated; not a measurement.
{"formula": "YbBO3", "space_group": "R-3c", "property": "band gap", "method": {"name": "HSE06, without phonons or spin–orbit coupling", "program": "dft", "known_error": "We have no test on such magnets, and in our tests on 44 magnetic insulators of 3d metals HSE06 missed the measured gap by 0.7 eV on average."}, "notes": ["The least direct gap is taken within one spin.", "Spin–orbit coupling, which is left out, splits a partly filled f shell, and may change this gap markedly.", "Coordinates of k are in the reciprocal axes of the conventional cell.", "The remaining notes are on the crystal's structure and ground state.", "The measured crystal that matches it was made under high pressure, and may be only metastable at normal pressure.", "A real form can lie above another if it is made at high pressure or temperature. DFT can also misrank two forms, as r²SCAN puts rutile above anatase, and hcp Co above bcc.", "r²SCAN binds trivalent Yb too weakly, by about 0.6 eV for each Yb atom beyond its usual error, and divalent YbCl₂ by 0.4, in our tests against measurement. It also puts Yb's filled 4f levels too high, which narrows the gap of a compound of divalent Yb or closes it.", "r²SCAN can choose the wrong magnetic order, or give one to a crystal that really has none."], "caution": "The crystal's structure or ground state is in some doubt; see the notes after the results.", "structure": {"cell": {"a": 4.924, "c": 16.302}, "sites": [["Yb", "6b", 0, 0, 0], ["B", "6a", 0, 0, 0.25], ["O", "18e", 0.2798, 0, 0.25]], "relaxed_in": "r²SCAN", "starting_structure": "a measured one from the Crystallography Open Database"}, "values": {"band_gap_eV": 4.53, "gap_type": "between opposite spins", "valence_top_at": "zone-boundary point k = (0, 0.5, 1)", "conduction_bottom_at": "Γ", "least_direct_gap_eV": 4.59, "least_direct_gap_at": "zone-boundary point k = (0, 0.5, 1)", "band_gap_with_spin_orbit_eV": null}, "ground_state": {"method": "r²SCAN", "program": "dft", "energy_above_hull_meV_per_atom": 35, "band_gap_eV": 0.7, "band_gap_with_spin_orbit_eV": 0.64, "magnetic_order": "ferromagnetic", "kind_of_order_is_decided_in_this_method": false}, "notes_on_the_results": {"notes": ["The valence top is in the majority spin, and the conduction bottom in the other.", "HSE06 with spin–orbit coupling isn't set up here for magnets. The change that the coupling makes in r²SCAN would leave a gap of 4.47 eV, but what it does to this partly filled shell there needn't hold in HSE06.", "The remaining notes are on the crystal's structure and ground state.", "The crystal lies 35 meV per atom above another structure of this formula, one built by analogy with a form of ErBO₃, in space group C2/c.", "The magnetic order is undecided, since the lowest states are too close to rank with confidence.", "A distortion to a lower symmetry strains the crystal by up to 0.8% and shifts atoms by up to 0.02 Å, which is averaged out in the structure that is given."]}, "run_times": {"this_property": ["HSE06 single point with band energies (10 atoms, 60 k-points, bands at 7 k-points, spin-polarised): 8.5 min on 16 vCPUs (AMD EPYC)."]}}